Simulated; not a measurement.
{"formula": "PbS3", "space_group": "P2_1/m", "property": "point defect", "of": {"defect": "S vacancy", "site": ["S", "2e", 0.3483, 0.25, 0.861]}, "method": {"name": "r²SCAN+rVV10 supercell at one k-point, searched from several starting structures in PBEsol, corrected for its size, and set against HSE06's band edges", "program": "VASP 6.6.1, with our DFT code for the band edges and the permittivity, and pydefect 0.10.1 for the correction", "known_error": "Seven anion vacancies' levels were 0.6 eV from measured ones on average; formation energies were 0.5 eV off for Schottky and Frenkel pairs, nearly all in halides, and a like calculation of neutral oxygen vacancies was 0.8 eV off."}, "notes": ["The remaining notes are on the crystal's structure and ground state.", "Without spin–orbit coupling, the gap in r²SCAN+rVV10 of a compound of Pb, Bi or Po can be far wider than the real one, as it is in PbTe and Bi₂Te₃."], "caution": "Some of these results are doubtful; see the notes after them.", "values": {"stable_charges": null, "transition_levels": null, "formation_energy_with_fermi_level_at_valence_band_top_eV": null, "formation_energy_with_fermi_level_in_mid_gap_eV": null}, "structure": {"cell": {"a": 5.619, "b": 4.015, "c": 9.341, "beta": 105.21}, "sites": [["Pb", "2e", 0.1986, 0.25, 0.3607], ["S", "2e", 0.3483, 0.25, 0.861], ["S", "2e", 0.6947, 0.25, 0.9429], ["S", "2e", 0.7241, 0.25, 0.4414]], "relaxed_in": "r²SCAN+rVV10", "starting_structure": "a calculated one from the Alexandria database"}, "ground_state": {"method": "r²SCAN+rVV10", "program": "our DFT code", "energy_above_hull_meV_per_atom": 84, "magnetic_order": "none"}, "notes_on_the_results": {"notes": ["Charges from +2 to −2 were calculated, in a supercell of 48 atoms whose images lie 9.6 Å apart. There, at one mean-value k-point, away from Γ, VASP relaxed nine defect structures with PBEsol, and then, with r²SCAN+rVV10, the best at each charge that the defect held. A relaxation stops, often at its first step in the second functional, once it is predicted to gain under 4 meV more in the first or 8 meV in the second, and that gain is counted. One that runs out of steps may have up to 50 meV left. The size correction (after Kumagai and Oba) uses a static permittivity of 13 to 40 by axis, from our DFT code's perturbation theory with r²SCAN. That functional gives this crystal a direct gap of only 0.46 eV, so the permittivity is a rough one, from a coarse k-mesh that avoids the points of high symmetry. Of two sites it is on the one that is lowest at a charge of 0, by 0.18 eV in PBEsol. Its other charges were started only there, and on another site its levels may differ.", "The band edges are HSE06's, by our DFT code, 0.6 eV apart. Aligned by the mean electrostatic potential, HSE06's valence-band top lies 0.15 eV below r²SCAN+rVV10's, and its conduction-band bottom 0.09 eV above r²SCAN+rVV10's, whose gap is 0.35 eV with the supercell's settings. These values leave out spin–orbit coupling, which hardly changes the ground state's gap. Unless it is said below, a deep level stays put while those edges move, so its depth changes by that edge's shift.", "The defect's levels aren't settled, since at a charge of −2 the whole cell rearranged. Started from the same rearrangement, the perfect supercell gains nothing that matters in PBEsol, so the rearrangement is the defect's own, and reaches too far for this cell.", "The study goes on without counting those runs of the defect, so none of the numbers below is settled. That leaves no calculated state at a charge of −2, though one there may be stable. It may lie far lower, so any formation energy below may be far too high, and any charge beyond those that were calculated is a guess. The states that are counted give no level in the gap.", "At a charge of 0, its nearest S (at first 1.90 Å away) moves about 0.1 Å outwards.", "Formation energy, not settled: 0.07 eV with the Fermi level in mid-gap (0.07 eV at the valence-band top and 0.07 eV at the conduction-band bottom), under the conditions of growth that favour the defect most, with a chemical potential, counted from the element at 0 K, of 0.00 eV for S, in equilibrium with elemental S. These energies put the crystal 84 meV per atom above its competing phases of other formulas, so it is taken as level with them, which narrows the chemical potentials' range or fixes them.", "At a charge of −2 at least one starting structure didn't settle, or rearranged the whole cell, and is left out. It didn't settle on every site, so a lower one may have been missed.", "These further numbers aren't settled. A state at a charge of −2 isn't counted, since the whole cell rearranged. If it is counted, then by r²SCAN+rVV10's own states, at 0 and −2, the uncounted state at a charge of −2 misses being stable by 0.39 eV."]}, "run_times": {"this_property": ["Our DFT code, r²SCAN single point, 2 runs (8 atoms): 5 s (48 k-points) and 7 s (180 k-points) on 4 vCPUs (AMD EPYC).", "Our DFT code, r²SCAN single point with band energies (8 atoms, 120 k-points, bands at 200 k-points): 7 s on 16 vCPUs (AMD EPYC).", "Our DFT code, r²SCAN single point with band energies, 2 runs (8 atoms, 120 k-points): 8 s (bands at 27 k-points) and 8 s (bands at 22 k-points) on 4 vCPUs (AMD EPYC).", "Our DFT code, HSE06 single point with band energies (8 atoms, 80 k-points, bands at 7 k-points): 82 s on 16 vCPUs (Intel Xeon).", "Our DFT code, r²SCAN single point with band energies (8 atoms, 105 k-points, bands at 4 k-points): 6 s on 4 vCPUs (AMD EPYC 9R45).", "Our DFT code, r²SCAN DFPT permittivity and Born charges with their ground state (8 atoms, 50 k-points): 2.6 min on 4 vCPUs (AMD EPYC 9R45).", "Our DFT code, r²SCAN DFPT Γ-point phonons with their ground state (8 atoms, 50 k-points): 14 min on 4 vCPUs (Intel Xeon Platinum 8488C).", "pydefect, finite-size charge corrections, 7 runs: 2 to 3 s each on 4 vCPUs (AMD EPYC), summing to 15 s.", "Its runs, timed or not, include those on the perfect crystal, and any on an element, but not those behind its hull of competing phases."]}}